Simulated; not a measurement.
{"formula": "Ba3ZnGe3", "space_group": "C2/m", "property": "relaxed structure and formation energy", "method": {"name": "r²SCAN", "program": "dft", "known_error": "On alloys and other crystals with few anions or none in our tests, it missed measured formation enthalpies by 0.05 eV per atom and volumes by 1.5% on average. Its competing phases and elements may have used any of our builds. Put on one zero, their energies agreed within 0.13 meV per atom in nine of ten, but about one magnetic run in fifty ended in another state."}, "notes": ["A learned potential took the relaxation's first steps, and DFT finished it. No distortion of lower symmetry was looked for, except any that an order of spins or orbitals brings, so the crystal may be unstable against one.", "The hull is built from a list of measured and predicted phases of these elements, in the same method. Most of those were relaxed by a learned potential and then loosely by DFT, which in a few left the potential's cell as it was.", "A label such as Ba1 counts that element's sites, in the structure's order.", "The formation energy is relative to bcc Ba, hcp Zn and diamond Ge.", "Our list of phases has no other structure of this formula, so none was compared."], "caution": "Some of these results are doubtful; see the notes after them.", "structure": {"cell": {"a": 11.542, "b": 5.043, "c": 15.554, "beta": 112.95}, "sites": [["Ba", "4i", 0.0387, 0, 0.3824], ["Ba", "4i", 0.0976, 0, 0.9236], ["Ba", "4i", 0.254, 0, 0.2298], ["Zn", "4i", 0.2618, 0, 0.6023], ["Ge", "4i", 0.3699, 0, 0.468], ["Ge", "4i", 0.3944, 0, 0.923], ["Ge", "4i", 0.4443, 0, 0.7704]], "relaxed_in": "r²SCAN", "before_relaxation": {"source": "a guess, made by putting other elements into a known structure and scaling its cell", "space_group": "C2/m", "cell": {"a": 11.685, "b": 4.957, "c": 15.519, "beta": 111.48}, "sites": [["Ba", "4i", 0.0368, 0, 0.3822], ["Ba", "4i", 0.0992, 0, 0.9225], ["Ba", "4i", 0.248, 0, 0.2278], ["Zn", "4i", 0.2578, 0, 0.6024], ["Ge", "4i", 0.3686, 0, 0.4635], ["Ge", "4i", 0.3917, 0, 0.9241], ["Ge", "4i", 0.4542, 0, 0.7694]]}}, "values": {"formation_energy_eV_per_atom": -0.608, "energy_above_hull_meV_per_atom": 58, "cohesive_energy_eV_per_atom": 3.35, "band_gap_eV": 0.0, "states_at_fermi_level_per_eV_per_atom": 0.13, "unenhanced_sommerfeld_coefficient_mJ_per_K2_per_mol_of_atoms": 0.31, "density_g_per_cm3": 5.54, "volume_Å3_per_atom": 29.78, "magnetic_order": "none", "dimensions_of_bonding": 3, "is_polar": false, "nearest_neighbours_Å": {"Zn–Ge": 2.64, "Ge–Ge": 2.65, "Ba–Ge": 3.31}, "neighbours": {"Ba1": "7 Ge (2 at 3.31, 3 at 3.52 and 2 at 3.74 Å), 4 Zn (2 at 3.36, 1 at 3.39 and 1 at 3.57 Å) and 4 Ba (1 at 4.05 and 3 at 4.09 Å)", "Ba2": "7 Ge (1 at 3.43, 2 at 3.44 and 4 at 3.45 Å) and 8 Ba at 3.82 to 4.39 Å", "Ba3": "6 Ge at 3.40 to 3.48 Å, 2 Zn at 3.69 Å and 7 Ba at 3.82 to 4.39 Å", "Zn": "4 Ge (1 at 2.64, 1 at 2.82 and 2 at 2.93 Å) and 6 Ba at 3.36 to 3.69 Å", "Ge1": "1 Ge at 2.77 Å, 3 Zn (1 at 2.82 and 2 at 2.93 Å) and 6 Ba at 3.31 to 3.74 Å", "Ge2": "2 Ge at 2.65 and 2.67 Å (111° apart) and 7 Ba (3 at 3.43, 2 at 3.44 and 2 at 3.45 Å)", "Ge3": "1 Zn at 2.64 Å, 1 Ge at 2.65 Å (Zn–Ge–Ge 121°) and 7 Ba at 3.40 to 3.52 Å"}, "shortest_distances_of_other_pairs_Å": {"Zn–Zn": 3.98}, "lowest_mixture_of_other_formulas": [{"formula": "BaGe", "space_group": "Cmcm", "share_of_atoms": 0.571, "formation_energy_eV_per_atom": -0.719, "structure_is_from": "the Materials Project"}, {"formula": "BaZnGe", "space_group": "P6_3/mmc", "share_of_atoms": 0.429, "formation_energy_eV_per_atom": -0.596, "structure_is_from": "the Materials Project"}], "energy_above_that_mixture_meV_per_atom": 58}, "notes_on_the_results": {"notes": ["The states at the Fermi level are averaged over about 0.1 eV. Its bands overlap so little that this average may be what gives it most of them, so they and the Sommerfeld coefficient are only rough.", "No moments survive from a start with parallel spins.", "It has no gap, as the valence and conduction bands overlap, by at least 0.17 eV.", "Its bands, in r²SCAN, touch or overlap only slightly, and that functional can close a real gap."]}, "run_times": {"relaxation_and_ground_state": ["The learned potential PET-MAD, first guess at the structure, which DFT may not use (14 atoms): 13 s on 4 vCPUs (AMD EPYC).", "r²SCAN single point (14 atoms, 25 k-points, spin-polarised): 29 s on 4 vCPUs (Intel Xeon).", "r²SCAN single point, 3 runs (14 atoms): from 6 s (98 k-points, light settings) to 14 s (240 k-points) on 16 vCPUs (AMD EPYC), summing to 29 s.", "r²SCAN relaxation (14 atoms, 120 k-points, 7 steps): 52 s on 16 vCPUs (Intel Xeon).", "r²SCAN single point with band energies, 3 runs (14 atoms, 120 k-points): from 10 s (bands at 25 k-points) to 27 s (bands at 168 k-points) on 16 vCPUs (AMD EPYC), summing to 55 s.", "Together these used 39 vCPU-minutes."]}}